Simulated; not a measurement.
{"formula": "La2SiTe", "space_group": "R-3m", "property": "plasma frequency and Fermi velocity", "method": {"name": "r²SCAN+rVV10", "program": "The DFT code and BoltzTraP2 26.3.1", "known_error": "In our tests on 28 metals, its plasma frequencies missed the measured ones by 13% in the median and were mostly too high, most of all in the magnets Fe and FeSn, at 1.7 and 2.6 times the measured."}, "notes": ["BoltzTraP2 interpolated the bands from 3818 irreducible k-points. The sums over the Fermi surface are at 300 K, without spin–orbit coupling. The plasma frequency is Drude's, unscreened. All electrons are taken to have one mean free path λ, which isn't calculated. Correlations that make electrons heavier are left out."], "caution": "Some of these results are doubtful; see the notes after them.", "structure": {"cell": {"a": 4.473, "c": 22.455}, "sites": [["La", "6c", 0, 0, 0.2587], ["Si", "3a", 0, 0, 0], ["Te", "3b", 0, 0, 0.5]], "relaxed_in": "r²SCAN+rVV10", "starting_structure": "a calculated one from the Alexandria database"}, "values": {"plasma_frequency_eV": 1.0, "rms_fermi_velocity_1e5_m_per_s": 3.64, "resistivity_times_mean_free_path_1e-16_ohm_m2": 192, "lowest_plasma_frequency_eV": 0.84, "highest_plasma_frequency_eV": 1.07, "resistivity_times_mean_free_path_along_best_axis_1e-16_ohm_m2": 170, "resistivity_times_mean_free_path_along_worst_axis_1e-16_ohm_m2": 259}, "ground_state": {"method": "r²SCAN+rVV10", "program": "dft", "energy_above_hull_meV_per_atom": 28, "magnetic_order": "none"}, "notes_on_the_results": {"notes": ["The plasma frequency is 1.07 eV in the ab plane and 0.84 along c, with a root mean square of 1.00. On their own k-mesh, these sums have 0.094 states per eV and atom at the Fermi level.", "The resistivity times λ is 170 × 10⁻¹⁶ Ω m² in the ab plane and 259 along c, with a harmonic mean of 192.", "In this method it has few carriers, whose number rests on a slight overlap of the bands, so these figures are only rough.", "The remaining notes are on the crystal's structure and ground state.", "The ground state's bands, in r²SCAN+rVV10, touch or overlap only slightly, and that functional can close a real gap."]}, "run_times": {"this_property": ["r²SCAN+rVV10 single point with band energies, 2 runs (4 atoms, 392 k-points): 12 s (bands at 88 k-points) and 17 s (bands at 169 k-points) on 4 vCPUs (AMD EPYC).", "r²SCAN+rVV10 single point with band energies, 7 runs (4 atoms, 392 k-points): from 7 s (bands at 320 k-points) to 28 s (bands at 3,818 k-points) on 16 vCPUs (AMD EPYC), summing to 81 s.", "BoltzTraP2, band interpolation and Boltzmann transport, 4 runs (4 atoms, 4 bands): from 3 s (88 irreducible k-points) to 11 s (1,248 irreducible k-points) on 4 vCPUs (AMD EPYC), summing to 22 s.", "BoltzTraP2, band interpolation and Boltzmann transport (4 atoms, 4 bands, 3,818 irreducible k-points): 70 s on 32 vCPUs (AMD EPYC).", "Together these used 62 vCPU-minutes."]}}